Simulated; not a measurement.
{"material": "amorphous SiO₂/largely crystalline HfO₂ with an oxide layer of 75% Ge and 25% Ta", "family": "dipole layers between amorphous silica and largely crystalline hafnia", "design": {"dopant": "Ta", "codopant": "Ge", "share": 75}, "added_cations_1e14_per_cm2": {"Ge": 5.44, "Ta": 1.81}, "method": "Learned potentials made this structure. NEP89 quenched the two films, and PET-MAD relaxed them, and then, with every mass set to 25 u, melted the middle of the stack at 5000 K, held it at 3200 K for 4.5 ps, cooled it to 1400 K in 9 ps and then to 100 K, and relaxed it. r²SCAN at 500 eV (PAW, Γ point, dipole correction) then relaxed it for up to 12 steps, towards 0.12 eV/Å. Atoms tagged 0 stayed where the potentials put them, and those tagged 2 moved as one body. The undoped stacks' and crystalline oxides' values were calculated beforehand in the DFT code, with the same PAW files. A threshold shift is the vacuum step of a blank, which is the same stack with a layer of HfO₂, less this stack's.", "check_against_measurements": "This method missed its check: for six elements, differences between mean shifts were 0.32 V off, where 0.25 was allowed and predicting no change gives 0.44. That supports a large change's direction, and not its size. The other quantities are unchecked. No measured shift was compared for Ge.", "limits": "There is no silicon channel, gate metal or fixed charge, and the layer was put at the interface by hand. The potentials have no explicit long-range electrostatics. PET-MAD's energies favour large dipoles more than r²SCAN's do, so it probably exaggerates differences between layers. The slab's free faces can set its gap. The melt's height is fixed by an assumed volume for each oxide, which the added thickness mostly repeats.", "note": "This is one small glass. Its step scatters from glass to glass by 0.6 to 1.2 V, depending on the layer, so only the mean of many is a prediction. A state's shares are as the DFT code divides it among the atoms, and another division would give other shares.", "zero_of_the_shifts": "The blank only adds HfO₂ to HfO₂, which should shift nothing, yet its vacuum step lies 0.26 ± 0.05 V from that of the stack with no layer, for an unknown cause. So the zero of these shifts is unsure by about that much, and those from the blank were mostly more negative than the measured ones. This layer's mean shift is negative from the blank and positive from the stack with no layer, so the calculation doesn't show which way it moves a threshold.", "threshold_shift_of_all_cells_V": {"mean": -0.209, "standard_error": 0.072, "cells": 126, "mean_from_the_stack_with_no_layer": 0.06}, "r2SCAN": {"vacuum_step_hafnia_less_silica_eV": -1.117, "slab_gap_eV": 3.83, "highest_filled_state_shares": {"O": 0.95, "Si": 0.01, "Hf": 0.02, "Ta": 0.0, "Ge": 0.02}, "lowest_empty_state_shares": {"O": 0.37, "Si": 0.01, "Hf": 0.04, "Ta": 0.5, "Ge": 0.07}, "threshold_shift_V": -0.301, "largest_force_left_eV_per_angstrom": 0.061, "dopants": {"Ge": {"effective_coordination_number": 4.09, "oxygen_bond_angstrom": 1.762, "share_of_its_oxygens_on_Si": 0.55, "share_of_its_oxygens_on_Hf": 0.36}, "Ta": {"effective_coordination_number": 5.41, "oxygen_bond_angstrom": 1.98, "share_of_its_oxygens_on_Si": 0.5, "share_of_its_oxygens_on_Hf": 0.33}}, "Si_O_Si_bridges": 40, "oxygens_on_one_Si": 18, "O_O_bonds": 0}, "structure_from_the_learned_potentials": {"cell_angstrom": [10.5, 10.5, 29.0], "elements": "O O O O O O Si O O O O O Si Si O O Si O O Si O O Si Si O O O Si O Si Si O O O O O Si O O O Si O O Si Si Si O Si Si Si Si Si O O Si Si O O O O O Si O O Si O O O O O O O Hf O Hf Hf O Hf Hf Hf O Hf O O O O O O O Hf Hf O Hf Hf O O O O Hf O O O Hf O O O O Hf O O O O O Hf O O O Hf Hf Hf O Hf O O O Hf Hf O O O O O O O O O O Hf Hf O O O Hf O O O Ta O O Ge O O Ge O O O Ge Ta O O O Ge O Ge O O O Ge O", "tags": "1101110100001111010000111111010101100110101000101111100111111001100000012111212122221221212121112122112121121112211121111222212211221222212111221111111111111111111111111", "positions_angstrom": [[8.874, 4.188, 11.251], [2.156, 0.275, 12.57], [5.738, 10.232, 6.178], [4.293, 9.182, 12.425], [3.378, 6.53, 13.615], [4.65, 2.023, 9.864], [6.43, 6.566, 7.406], [0.255, 6.062, 11.505], [1.25, 0.537, 7.291], [0.655, 1.933, 5.17], [3.642, 8.702, 6.616], [6.142, 5.999, 8.928], [6.035, 4.333, 14.849], [5.1, 6.788, 9.906], [10.072, 1.27, 8.943], [6.083, 0.677, 11.51], [0.728, 7.141, 7.807], [2.178, 1.893, 9.373], [9.621, 7.134, 5.26], [8.644, 1.46, 8.145], [10.139, 5.967, 7.564], [3.02, 0.403, 5.498], [4.679, 6.024, 12.781], [1.197, 2.121, 15.638], [7.15, 9.282, 12.497], [8.397, 1.597, 11.84], [9.909, 8.452, 11.924], [3.131, 7.186, 15.079], [0.461, 9.756, 5.065], [5.73, 8.542, 12.073], [0.999, 1.764, 8.327], [4.484, 5.911, 11.154], [2.16, 6.698, 7.154], [0.737, 7.497, 9.426], [6.442, 3.265, 11.292], [4.944, 6.432, 6.692], [1.363, 0.512, 5.674], [7.938, 2.462, 9.271], [8.656, 10.426, 13.762], [7.773, 0.113, 7.919], [3.526, 0.986, 9.414], [8.379, 9.39, 5.748], [0.452, 0.697, 14.985], [7.14, 9.61, 6.806], [4.124, 10.233, 6.555], [3.674, 7.267, 7.327], [4.093, 2.425, 12.342], [10.28, 2.947, 6.155], [0.563, 7.599, 11.051], [7.361, 0.554, 12.63], [2.864, 9.582, 11.738], [7.971, 2.867, 10.869], [10.131, 4.601, 13.596], [0.056, 8.493, 7.211], [9.87, 8.713, 5.759], [5.314, 2.102, 11.322], [9.972, 2.685, 15.462], [1.947, 8.262, 11.593], [5.214, 4.695, 13.504], [4.57, 7.926, 15.695], [1.429, 3.501, 16.702], [9.252, 5.818, 6.208], [8.962, 2.128, 6.693], [5.848, 8.088, 10.534], [9.539, 5.292, 12.253], [9.746, 4.379, 5.564], [3.961, 7.389, 8.922], [6.796, 8.162, 7.469], [7.65, 5.815, 6.613], [4.055, 0.388, 8.049], [0.745, 3.134, 7.471], [3.231, 10.174, 10.291], [5.237, 6.682, 22.405], [9.101, 4.136, 19.537], [5.265, 0.391, 18.731], [8.854, 5.698, 18.234], [5.236, 2.798, 23.878], [7.014, 8.307, 19.739], [3.487, 4.094, 23.508], [1.825, 0.396, 18.6], [1.737, 2.799, 23.88], [6.988, 9.346, 23.506], [10.487, 0.316, 22.12], [6.987, 2.845, 21.924], [9.13, 7.698, 17.753], [5.24, 8.051, 23.876], [5.237, 10.491, 23.93], [3.38, 6.667, 18.397], [3.485, 2.844, 21.923], [3.443, 9.988, 15.994], [3.487, 9.345, 23.506], [9.022, 9.488, 19.798], [6.985, 4.095, 23.508], [0.08, 2.853, 19.862], [5.177, 9.36, 20.049], [3.546, 1.546, 18.55], [3.487, 0.317, 22.116], [1.706, 9.429, 19.976], [8.735, 6.681, 22.406], [10.49, 8.095, 21.919], [1.71, 6.99, 20.361], [8.709, 1.733, 20.281], [10.487, 9.342, 23.507], [1.77, 1.641, 20.315], [3.488, 5.567, 22.119], [0.461, 5.996, 18.255], [5.287, 1.708, 20.335], [1.737, 6.681, 22.404], [0.0, 1.407, 18.394], [7.436, 8.026, 15.044], [6.912, 1.79, 18.446], [8.738, 8.05, 23.877], [8.737, 10.492, 23.935], [7.056, 3.199, 19.827], [5.352, 6.889, 20.206], [3.531, 9.59, 18.067], [10.488, 2.842, 21.926], [8.565, 0.512, 18.54], [0.086, 8.045, 19.648], [3.534, 3.051, 19.815], [0.82, 8.995, 17.754], [5.238, 1.432, 22.405], [3.488, 8.094, 21.921], [1.737, 5.24, 23.931], [5.237, 5.241, 23.932], [5.18, 5.61, 18.603], [1.737, 1.431, 22.408], [8.738, 2.8, 23.881], [5.226, 4.213, 20.1], [5.343, 0.309, 16.572], [8.733, 5.241, 23.934], [6.986, 5.567, 22.118], [2.466, 6.048, 16.008], [6.991, 8.095, 21.92], [1.737, 8.049, 23.875], [6.99, 0.319, 22.118], [1.738, 10.49, 23.933], [3.381, 8.167, 19.769], [10.486, 4.095, 23.51], [9.159, 10.16, 16.629], [6.398, 7.26, 17.821], [8.677, 6.887, 20.112], [8.739, 1.432, 22.409], [10.485, 5.567, 22.12], [5.88, 5.584, 15.908], [3.781, 4.224, 18.023], [8.768, 8.275, 13.497], [4.039, 0.646, 14.522], [2.139, 0.966, 16.558], [6.137, 1.452, 15.497], [6.979, 9.769, 18.38], [2.079, 2.628, 14.341], [9.184, 4.198, 14.998], [9.087, 5.262, 16.327], [7.024, 4.733, 18.405], [5.418, 3.047, 15.62], [10.046, 8.634, 16.595], [2.027, 5.065, 17.621], [10.061, 8.17, 14.89], [6.492, 1.238, 13.82], [7.556, 4.015, 14.392], [6.226, 7.326, 16.041], [7.824, 1.575, 16.054], [9.232, 0.855, 15.211], [1.706, 4.036, 19.443], [5.8, 7.19, 12.978], [8.55, 6.482, 12.88], [3.056, 1.536, 13.41], [2.326, 8.578, 15.108]]}, "structure_after_r2SCAN": {"cell_angstrom": [10.5, 10.5, 29.0], "elements": "O O O O O O Si O O O O O Si Si O O Si O O Si O O Si Si O O O Si O Si Si O O O O O Si O O O Si O O Si Si Si O Si Si Si Si Si O O Si Si O O O O O Si O O Si O O O O O O O Hf O Hf Hf O Hf Hf Hf O Hf O O O O O O O Hf Hf O Hf Hf O O O O Hf O O O Hf O O O O Hf O O O O O Hf O O O Hf Hf Hf O Hf O O O Hf Hf O O O O O O O O O O Hf Hf O O O Hf O O O Ta O O Ge O O Ge O O O Ge Ta O O O Ge O Ge O O O Ge O", "tags": "1101110100001111010000111111010101100110101000101111100111111001100000012111212122221221212121112122112121121112211121111222212211221222212111221111111111111111111111111", "positions_angstrom": [[9.052, 4.164, 11.171], [2.365, 0.147, 12.674], [5.738, 10.232, 6.178], [4.514, 9.14, 12.423], [3.647, 6.444, 13.588], [4.736, 2.042, 9.835], [6.43, 6.566, 7.406], [0.503, 5.994, 11.429], [1.25, 0.537, 7.291], [0.655, 1.933, 5.17], [3.642, 8.702, 6.616], [6.142, 5.999, 8.928], [6.355, 4.209, 14.756], [5.124, 6.804, 9.888], [10.076, 1.264, 8.94], [6.319, 0.611, 11.35], [0.728, 7.141, 7.807], [2.201, 1.876, 9.362], [9.621, 7.134, 5.26], [8.644, 1.46, 8.145], [10.139, 5.967, 7.564], [3.02, 0.403, 5.498], [4.932, 5.96, 12.734], [1.52, 1.96, 15.656], [7.391, 9.219, 12.387], [8.619, 1.554, 11.731], [10.144, 8.403, 11.858], [3.45, 7.04, 15.074], [0.461, 9.756, 5.065], [5.939, 8.507, 12.01], [0.999, 1.764, 8.327], [4.601, 5.887, 11.135], [2.16, 6.698, 7.154], [0.829, 7.513, 9.396], [6.606, 3.209, 11.298], [4.944, 6.432, 6.692], [1.363, 0.512, 5.674], [7.97, 2.495, 9.231], [8.952, 10.348, 13.646], [7.773, 0.113, 7.919], [3.582, 1.015, 9.419], [8.379, 9.39, 5.748], [0.766, 0.523, 15.061], [7.14, 9.61, 6.806], [4.124, 10.233, 6.555], [3.674, 7.267, 7.327], [4.319, 2.29, 12.328], [10.28, 2.947, 6.155], [0.782, 7.545, 11.016], [7.607, 0.471, 12.487], [3.068, 9.521, 11.752], [8.127, 2.854, 10.83], [10.423, 4.464, 13.46], [0.056, 8.493, 7.211], [9.87, 8.713, 5.759], [5.503, 2.022, 11.252], [10.317, 2.563, 15.38], [2.189, 8.184, 11.531], [5.517, 4.644, 13.442], [4.908, 7.76, 15.645], [1.763, 3.313, 16.742], [9.252, 5.818, 6.208], [8.962, 2.128, 6.693], [5.923, 8.097, 10.459], [9.788, 5.22, 12.176], [9.746, 4.379, 5.564], [3.961, 7.389, 8.922], [6.796, 8.162, 7.469], [7.65, 5.815, 6.613], [4.055, 0.388, 8.049], [0.745, 3.134, 7.471], [3.378, 10.223, 10.345], [5.749, 6.469, 22.315], [9.581, 3.923, 19.409], [5.745, 0.187, 18.643], [9.316, 5.517, 18.129], [5.748, 2.585, 23.788], [7.484, 8.085, 19.66], [3.999, 3.881, 23.418], [2.279, 0.201, 18.539], [2.249, 2.586, 23.791], [7.5, 9.132, 23.416], [10.999, 0.102, 22.03], [7.499, 2.631, 21.834], [9.543, 7.518, 17.634], [5.751, 7.837, 23.786], [5.749, 10.277, 23.84], [3.853, 6.455, 18.324], [3.997, 2.63, 21.834], [3.831, 9.824, 15.948], [3.999, 9.131, 23.416], [9.5, 9.256, 19.755], [7.497, 3.881, 23.418], [0.568, 2.673, 19.78], [5.642, 9.153, 19.964], [4.023, 1.342, 18.467], [3.999, 0.103, 22.027], [2.188, 9.208, 19.888], [9.247, 6.467, 22.316], [11.002, 7.882, 21.83], [2.211, 6.777, 20.273], [9.212, 1.54, 20.217], [10.999, 9.129, 23.417], [2.256, 1.443, 20.226], [4.0, 5.354, 22.029], [0.904, 5.834, 18.225], [5.79, 1.5, 20.239], [2.248, 6.467, 22.314], [0.462, 1.212, 18.325], [7.705, 7.929, 14.944], [7.426, 1.585, 18.359], [9.249, 7.836, 23.787], [9.248, 10.278, 23.845], [7.555, 2.998, 19.729], [5.851, 6.667, 20.118], [3.977, 9.39, 17.992], [11.0, 2.629, 21.836], [9.056, 0.286, 18.537], [0.575, 7.819, 19.561], [4.027, 2.842, 19.732], [1.188, 8.876, 17.673], [5.75, 1.218, 22.316], [4.0, 7.88, 21.832], [2.249, 5.027, 23.842], [5.748, 5.027, 23.843], [5.651, 5.389, 18.503], [2.249, 1.217, 22.318], [9.25, 2.586, 23.791], [5.719, 3.997, 19.997], [5.767, 0.123, 16.483], [9.245, 5.027, 23.844], [7.498, 5.353, 22.029], [2.846, 5.853, 15.978], [7.502, 7.882, 21.831], [2.248, 7.836, 23.785], [7.501, 0.105, 22.028], [2.25, 10.277, 23.844], [3.869, 7.964, 19.685], [10.998, 3.881, 23.42], [9.439, 10.028, 16.553], [6.803, 7.098, 17.742], [9.161, 6.67, 20.014], [9.251, 1.219, 22.319], [10.997, 5.354, 22.03], [6.235, 5.427, 15.866], [4.226, 4.013, 17.942], [9.026, 8.208, 13.436], [4.379, 0.536, 14.504], [2.54, 0.804, 16.512], [6.429, 1.31, 15.359], [7.454, 9.571, 18.344], [2.376, 2.5, 14.362], [9.518, 4.057, 14.887], [9.502, 5.142, 16.202], [7.5, 4.541, 18.303], [5.728, 2.915, 15.498], [10.406, 8.542, 16.503], [2.468, 4.873, 17.601], [10.355, 8.105, 14.786], [6.718, 1.1, 13.674], [7.877, 3.916, 14.292], [6.569, 7.173, 15.982], [8.119, 1.515, 15.845], [9.532, 0.738, 15.127], [2.197, 3.871, 19.433], [6.055, 7.133, 12.876], [8.825, 6.402, 12.83], [3.331, 1.408, 13.43], [2.638, 8.423, 15.138]]}, "run_times": ["melt and quench of 2 cells with the learned potential PET-MAD, 64 runs (169 atoms): 2,138 to 6,758 s each on 4 vCPUs (AMD EPYC, Intel Xeon).", "r²SCAN relaxation, 127 runs (169 atoms): 109 to 902 s each on 16 vCPUs (AMD EPYC, Intel Xeon).", "HSE06 single point, 4 runs (169 atoms): 449 to 876 s each on 16 vCPUs (AMD EPYC, Intel Xeon)."]}